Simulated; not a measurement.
{"formula": "Nd(IO3)3", "space_group": "P2_1/c", "property": "point defect", "of": {"defect": "O vacancy", "site": ["O", "4e", 0.3338, 0.5892, 0.8829]}, "method": {"name": "r²SCAN supercell at one k-point, searched from several starting structures in PBEsol, corrected for its size, and set against HSE06's band edges", "program": "VASP 6.6.1, with our DFT code for the band edges and the permittivity, and pydefect 0.10.1 for the correction", "known_error": "Seven anion vacancies' levels were 0.6 eV from measured ones on average; formation energies were 0.5 eV off for Schottky and Frenkel pairs, nearly all in halides, and a like calculation of neutral oxygen vacancies was 0.8 eV off."}, "notes": ["The remaining notes are on the crystal's structure and ground state.", "Nd is calculated as trivalent, with its 4f electrons held in the core, so their moment and levels are left out. Its PAW file is pslibrary's, regenerated with an added f projector that was set by agreement with VASP.", "The gap in r²SCAN is usually too narrow, but the 4f levels that are left out, above all Pr's and Tb's, can really lie inside a wide gap, and make the real one narrower still.", "The ground state's values with spin–orbit coupling are our DFT code's without it, plus the changes that VASP finds in r²SCAN, since our DFT code can't add it with our PAW files that hold 4f electrons in the core."], "caution": "Some of these results are doubtful; see the notes after them.", "values": {"host_band_gap_eV": 4.91, "stable_charges": [2, 1, 0], "further_charges_may_be_stable": true, "transition_levels": [{"charges": "+2/+1", "above_valence_band_eV": 1.77, "below_conduction_band_eV": 3.14}, {"charges": "+1/0", "above_valence_band_eV": 1.81, "below_conduction_band_eV": 3.1}], "formation_energy_with_fermi_level_at_valence_band_top_eV": {"+2": -2.0, "+1": -0.23, "0": 1.57}, "formation_energy_with_fermi_level_in_mid_gap_eV": 1.57, "growth_for_these_energies": {"chemical_potentials_from_elements_at_0_K_eV": {"O": -0.09}, "in_equilibrium_with": ["I₂ gas at 1000 K and 1 bar", "solid Nd₃IO₈ (structure by analogy)"]}, "unpaired_electrons": {"+2": 0, "+1": 1, "0": 0}, "capture_of_a_carrier": {"charge_before": 1, "captures": "electron", "zero_phonon_line_eV": 3.1, "relaxation_energy_eV": 1.09, "mean_phonon_energy_meV": 49, "huang_rhys_factor": null, "classical_barrier_to_nonradiative_capture_eV": 0.92, "emission_peak_if_radiative_eV": 2.01, "emission_width_at_300_K_eV": 0.64}}, "structure": {"cell": {"a": 8.866, "b": 5.947, "c": 16.839, "beta": 114.56}, "sites": [["Nd", "4e", 0.1396, 0.2313, 0.0996], ["I", "4e", 0.0703, 0.1863, 0.3507], ["I", "4e", 0.3591, 0.6393, 0.5225], ["I", "4e", 0.4168, 0.5916, 0.801], ["O", "4e", 0.0609, 0.0528, 0.703], ["O", "4e", 0.0931, 0.0894, 0.458], ["O", "4e", 0.0952, 0.609, 0.67], ["O", "4e", 0.1349, 0.5975, 0.4911], ["O", "4e", 0.3338, 0.5892, 0.8829], ["O", "4e", 0.3428, 0.1834, 0.2548], ["O", "4e", 0.3595, 0.0859, 0.9471], ["O", "4e", 0.3702, 0.5003, 0.1329], ["O", "4e", 0.4028, 0.0304, 0.1194]], "relaxed_in": "r²SCAN", "starting_structure": "a calculated one from the Materials Project"}, "ground_state": {"method": "r²SCAN", "program": "our DFT code", "energy_above_hull_meV_per_atom": 0, "magnetic_order_without_4f_moments": "none"}, "notes_on_the_results": {"notes": ["Charges from +2 to −4 were calculated, in a supercell of 104 atoms whose images lie 10.7 Å apart. There, at one mean-value k-point, away from Γ, VASP relaxed 17 defect structures with PBEsol, and then, with r²SCAN, the best at each charge that the defect held. A relaxation stops, often at its first step in the second functional, once it is predicted to gain under 4 meV more in the first or 8 meV in the second, and that gain is counted. One that runs out of steps may have up to 50 meV left. The size correction (after Kumagai and Oba) uses a static permittivity of 8.8 to 15.2 by axis. Of three sites it is on the one that is lowest at a charge of +2, by 0.13 and 0.23 eV in PBEsol. Its other charges were started only there, and on another site its levels may differ. Of the nine sites that O has, only three were calculated.", "Aligned by the mean electrostatic potential, HSE06's valence-band top lies 0.66 eV below r²SCAN's, and its conduction-band bottom 0.35 eV above r²SCAN's, whose gap is 3.90 eV with the supercell's settings. These values leave out spin–orbit coupling, which narrows the ground state's gap by 0.09 eV. The 4f electrons of Nd are held in the core, so any band edge, level or trapping that they would bring is left out. Unless it is said below, a deep level stays put while those edges move, so its depth changes by that edge's shift.", "At a charge of +2, its nearest I (at first 1.81 Å away) moves about 0.9 Å outwards. At a charge of +1, with one unpaired electron and 85% of the atoms' spin on one I and two O, its nearest I (at first 1.81 Å away) moves about 0.35 Å outwards. At a charge of 0, its nearest I (at first 1.81 Å away) moves about 0.1 Å inwards. At a charge of −2, one O atom nearby moves 1.0 Å, and then has 1 I at 1.94 Å and 1 Nd at 2.28 Å, while one other O atom moves 0.5 Å away from the site. At a charge of −4, its nearest I (at first 1.81 Å away) moves about 0.1 Å inwards.", "By these energies the crystal can't form from I₂ and O₂ at 1000 K and 1 bar (−1.06 eV for I and −1.10 eV for O), so the growth that needs the least of those gases is taken, whether or not it is the best. The competing phases have Nd only as trivalent, so a real phase with another valence could raise the defect's least cost.", "At a charge of +1 the defect can capture an electron from the conduction-band bottom, which frees 3.10 eV. The atoms then move, by 6.0 amu^½ Å in mass-weighted distance, and give 1.09 eV to phonons, so the emission peaks at 2.01 eV. Of that relaxation, 0.24 eV is the correction for the cell's size, mostly for the ions' polarisation beyond it. The motion and its forces are only those within the cell. By the forces that set off that motion, the phonons' mean energy is 49 meV, and so the Huang–Rhys factor is 22. That makes the band 0.55 eV wide at half its height in the cold, and 0.64 eV at 300 K. The two states' parabolas cross 0.92 eV up, which is the classical barrier to capture without light. Any error in HSE06's gap passes into these energies. Stiff modes rule the phonons' mean energy, and far softer ones the atoms' motion, so that Huang–Rhys factor can't be trusted. The electron is taken from its band's edge, though by this method it first traps itself in this crystal, by 1.17 eV, which would lower the zero-phonon line by as much. In our tests in GaN, this method's emission peaks were 0.15 to 0.9 eV too low.", "At a charge of −4 the defect has more electrons than its kind usually holds. The extra electrons may be trapped on the host's atoms beside it, and no run shows whether they would be lower if trapped far away.", "At a charge of −2, but for the move of the conduction-band bottom to HSE06's, electrons are bound hardly more deeply than in the perfect crystal, if at all, and may lie on the host. So that charge isn't counted. At a charge of −4, but for the move of the conduction-band bottom to HSE06's, electrons are bound hardly more deeply than in the perfect crystal, if at all, and may lie on the host. So that charge isn't counted. Whether a charge more negative than 0 is stable isn't known, since that turns on an energy that this method can't give.", "These numbers aren't settled, and are only for information. With the Fermi level at the valence-band top, the formation energy came out at 5.69 eV at a charge of −1, 8.96 eV at −2, 13.02 eV at −3 and 16.73 eV at −4. Counted from the valence-band top, the runs put the level (0/−2) at 3.69 eV and the level (−2/−4) at 3.89 eV.", "With the Fermi level less than 1.00 eV above the valence-band top its energy is below zero, so it would form until it had pushed the Fermi level back.", "The charge +1 is stable by only 0.02 eV, which is within this method's error, so it may not be stable at all. Only the nearest neighbours are listed, so longer bonds may be left out. HSE06 often makes so wide a gap too narrow, by a few tenths of an eV or, in the widest, by over 2 eV, so levels may lie further from one edge or both than is given, and one just inside the true gap may be missed. The edges' error also passes into the formation energies of charged states, and of those with a shallow or localised carrier."]}, "run_times": {"this_property": ["Our DFT code, r²SCAN single point (52 atoms, 12 k-points): 10 s on 16 vCPUs (AMD EPYC).", "Our DFT code, HSE06 single point with band energies (52 atoms, 8 k-points, bands at 2 k-points): 5.0 min on 32 vCPUs (Intel Xeon).", "Our DFT code, r²SCAN single point with band energies (52 atoms, 30 k-points, bands at 4 k-points): 18 s on 16 vCPUs (Intel Xeon).", "Our DFT code, r²SCAN DFPT Γ-point phonons, permittivity and Born charges with their ground state (52 atoms, 12 k-points, 48-point k-mesh for the field's response in a reduced basis): 86 min on 16 vCPUs (AMD EPYC).", "pydefect, finite-size charge corrections, 21 runs: 2 to 4 s each on 4 vCPUs, summing to 56 s.", "Its runs, timed or not, include those on the perfect crystal, and any on an element, but not those behind its hull of competing phases."]}}